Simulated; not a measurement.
{"formula": "AcZn2VN4", "space_group": "I-42m", "property": "orbital make-up of the electronic states", "method": {"name": "r²SCAN, with Löwdin's projections of the states", "program": "our DFT code", "known_error": "In our tests on 61 crystals, our DFT code and VASP agreed within 0.05 eV on a centre and 1 point on a share nine times in ten, but another choice of orbitals often changes a share by 10 to 60% of itself, and typically moves a centre by 0.1 eV, or by 0.3 for an early metal's d and 0.7 for a metal's p."}, "notes": ["Our DFT code projects the states on free atoms' orbitals, made orthogonal by Löwdin's method, and our own script averages over energy, so counts and shares are approximate.", "A shell's centre is the mean energy of the middle 80% of its filled states, over all its element's atoms, and its marks are the means around their 10% and 90% points. Its count includes its share of the bonds, so a formally empty shell has one too.", "What a shell has below the lowest energy that is counted, as in the 2s bands of N, O and F, is left out, so its count can be short.", "In our tests against measurement (in arXiv:1505.05245 and arXiv:2007.11150), r²SCAN put the d states of Zn and Cd 1.6 to 3.2 eV too high.", "Energies are from the valence-band top, and states are counted down to −12 eV, or −17 for Zn 3d. A shell may have gaps between its marks, so its centre is a mean and needn't be a level. Weight in a distant band can pull a mark far out, and the centre too.", "The shares of the highest filled and the lowest empty state are means over any states that are degenerate with them. Those within 0.3 eV can differ, since a flatter band nearby can outweigh that state.", "The rest of the states lies in shells that aren't named, such as most elements' outer s, or in no orbital, as between the atoms. Most metals' empty p shells aren't projected on, so their neighbours' counts and shares take in part of that weight.", "The d shell of Ac is wide enough to take in part of the neighbours' states, so its weight in the filled states can be too high.", "The f shell of Ac is empty in the free atom, so its count is mixed in from other states, and its weight in the filled states depends much on the projection.", "The values leave out spin–orbit coupling.", "The remaining notes are on the crystal's structure and ground state.", "The gap in r²SCAN is typically 20 to 30% too narrow, by our tests."], "structure": {"cell": {"a": 5.37, "c": 7.349}, "sites": [["Zn", "4d", 0, 0.5, 0.25], ["Ac", "2a", 0, 0, 0], ["V", "2b", 0, 0, 0.5], ["N", "8i", 0.1922, 0.1922, 0.3526]], "relaxed_in": "r²SCAN", "starting_structure": "a calculated one from the Alexandria database"}, "values": {"filled_shells": {"Zn 3d": {"electrons_per_atom": 9.9, "centre_eV": -6.51, "lower_mark_eV": -6.8, "upper_mark_eV": -5.4}, "Ac 6d": {"electrons_per_atom": 1.5, "centre_eV": -3.19, "lower_mark_eV": -5.9, "upper_mark_eV": -1.3}, "Ac 5f": {"electrons_per_atom": 0.5, "centre_eV": -2.76, "lower_mark_eV": -5.5, "upper_mark_eV": -0.7}, "V 3d": {"electrons_per_atom": 3.1, "centre_eV": -3.04, "lower_mark_eV": -5.0, "upper_mark_eV": -1.6}, "N 2p": {"electrons_per_atom": 4.2, "centre_eV": -2.58, "lower_mark_eV": -5.5, "upper_mark_eV": -0.7}}, "shares_within_0.3_eV_of_the_valence_band_top_percent": {"N 2p": 84, "Zn 3d": 4, "Ac 5f": 3, "V 3d": 2, "Ac 6d": 2, "the rest": 5}, "shares_within_0.3_eV_of_the_conduction_band_bottom_percent": {"V 3d": 75, "Ac 6d": 9, "N 2p": 7, "the rest": 9}, "shares_of_the_highest_filled_state_percent": {"N 2p": 88, "Zn 3d": 4, "Ac 5f": 3, "the rest": 5}, "shares_of_the_lowest_empty_state_percent": {"V 3d": 83, "Ac 6d": 8, "the rest": 9}}, "ground_state": {"method": "r²SCAN", "program": "our DFT code", "energy_above_hull_meV_per_atom": 0, "magnetic_order": "none"}, "run_times": {"this_property": ["Our DFT code, r²SCAN single point with density of states (8 atoms, 7×7×7 k-mesh, 15×15×15 k-mesh for the density of states): 36 s on 16 vCPUs (Intel Xeon)."]}}